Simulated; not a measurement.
{"formula": "KGaSnSe4", "space_group": "I222", "property": "relaxed structure and ground state", "method": {"name": "r²SCAN0", "program": "dft", "in_general": "The crystal is relaxed with density functional theory in a plane-wave PAW code, using r²SCAN0, a hybrid of r²SCAN with a quarter of exact exchange, with spin. DFT starts from a learned potential's guess (PET-MAD or PET-OMat) where that lies near the starting structure, and from the starting structure too where the guess goes far. A few collinear magnetic orders are tried wherever a moment survives, and the relaxation keeps the starting symmetry unless such an order lowers it. All this is at 0 K, for perfectly ordered crystals, without zero-point energy, spin–orbit coupling, a Hubbard U or long-range dispersion forces. Here r²SCAN relaxes each crystal first and searches its magnetic orders. r²SCAN0 then relaxes it again on a coarser k-mesh, and its energy is corrected to the usual mesh by the change that r²SCAN shows between the two. In HSE06, where we tested it, that leaves an error of about 2 meV per atom in an insulator, and up to 20 in a metal. Where both functionals give a crystal no moments and a gap of over 0.15 eV, and r²SCAN shows that the coarser mesh displaces its structure, that is corrected in the same way.", "caveats": ["The real crystal is tetragonal, of the TlSe type, with Ga and Sn mixed on one site and half its K sites empty. This is an ordered model of it, in I222."]}, "values": {"volume_Å3_per_atom": 31.69, "density_g_per_cm3": 4.07, "formation_energy_eV_per_atom": -0.902, "band_gap_eV": 3.74, "least_direct_gap_eV": 3.76, "magnetic_order": "none"}, "structure": {"cell": {"a": 6.436, "b": 8.31, "c": 8.295}, "sites": [["K", "2a", 0, 0, 0], ["Ga", "2c", 0, 0, 0.5], ["Sn", "2d", 0, 0.5, 0], ["Se", "8k", 0.2379, 0.1616, 0.6573]], "relaxed_in": "r²SCAN0", "starting_structure": "a guess, made by ordering the partly filled sites of an entry of the Crystallography Open Database", "before_relaxation": {"space_group": "I222", "cell": {"a": 6.403, "b": 8.186, "c": 8.186}, "sites": [["K", "2a", 0, 0, 0], ["Ga", "2c", 0, 0, 0.5], ["Sn", "2d", 0, 0.5, 0], ["Se", "8k", 0.235, 0.1625, 0.6625]]}}, "notes_on_the_results": {"notes": ["Relaxed KGaSnSe₄: space group I222, 7 atoms in the primitive cell, 31.69 Å³ per atom, 4.07 g/cm³", "Neighbours: K has 8 Se (4 at 3.50 and 4 at 3.53 Å). Ga has 4 Se at 2.42 Å [GaSe₄ tetrahedron, angles 101 to 115°]. Sn has 4 Se at 2.52 Å [SnSe₄ tetrahedron, angles 96 to 118°]. Se has 1 Ga at 2.42 Å, 1 Sn at 2.52 Å (Ga–Se–Sn 81°) and 2 K at 3.50 and 3.53 Å. The shortest Ga–Sn distance is 3.22 Å.", "Formation energy: −0.902 eV per atom, from bcc K (space group Im-3m), α-Ga (space group Cmce), grey Sn (space group Fd-3m) and trigonal Se (space group P3_121).", "Magnetism: no moments.", "r²SCAN had relaxed the crystal to 31.82 Å³ per atom.", "Band gap (r²SCAN0): 3.74 eV, indirect, from a point near k = (0, 0.33, 0.33) to the zone-boundary point k = (0, 1, 0). The least direct gap is 3.76 eV, at the zone-boundary point k = (0, 1, 0). On this structure r²SCAN's gap is 2.21 eV, and direct. Here k is in the reciprocal axes of the conventional cell."]}, "run_times": {"this_calculation": ["The learned potential PET-MAD, first guess at the structure, which DFT may not use (7 atoms): 12 s on 4 vCPUs (AMD EPYC).", "r²SCAN single point, 4 runs (7 atoms): from 4 s (3×3×3 k-mesh) to 12 s (192 k-points) on 4 vCPUs (AMD EPYC), summing to 36 s.", "r²SCAN relaxation (7 atoms, 45 k-points, 5 steps): 14 s on 4 vCPUs (AMD EPYC).", "r²SCAN0 relaxation (7 atoms, 3×3×3 k-mesh, 6 steps): 27 s on 16 vCPUs (AMD EPYC).", "r²SCAN single point with band energies, 2 runs (7 atoms, 45 k-points): 7 s (bands at 10 k-points) and 10 s (bands at 51 k-points) on 4 vCPUs (AMD EPYC).", "r²SCAN0 single point with band energies (7 atoms, 45 k-points, bands at 5 k-points): 29 s on 16 vCPUs (AMD EPYC).", "Together these used 20 vCPU-minutes."]}}